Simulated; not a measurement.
{"formula": "MgSnGe2Cl8", "space_group": "P-1", "property": "spin–orbit splittings at the band edges", "method": {"name": "r²SCAN with spin–orbit coupling", "program": "dft", "known_error": "In our tests on 11 semiconductors with no atom heavier than tellurium, r²SCAN's split-off energies were typically 5% under the measured ones (in Carrier and Wei, arXiv:cond-mat/0403409), while its gaps are usually too narrow, and its spin splittings have had only one test against measurement (Sakano et al., arXiv:1205.3005)."}, "notes": ["The bands, and so the gap, were made self-consistent with spin–orbit coupling, with no atom moved.", "The crystal has an inversion, which with time reversal keeps every level twofold, so no band's spins are split.", "Coordinates of k are in the reciprocal axes of the conventional cell.", "The remaining notes are on the crystal's structure and ground state.", "The gap of a halide in r²SCAN+rVV10 is typically 25 to 35% too narrow, by our tests."], "values": {"r²SCAN_gap_without_the_coupling_eV": 3.09, "r²SCAN_gap_with_the_coupling_eV": 3.03, "valence_top_at": "zone-boundary point k = (0, 0, 0.5)", "conduction_bottom_at": "zone-boundary point k = (0, 0.5, 0)", "valence_spin_splitting_meV": 0, "valence_spin_splitting_coefficient_α_eV_Å": 0, "conduction_spin_splitting_meV": 0, "conduction_spin_splitting_coefficient_α_eV_Å": 0}, "structure": {"cell": {"a": 5.908, "b": 6.652, "c": 8.063, "alpha": 88.38, "beta": 91.74, "gamma": 87.55}, "sites": [["Mg", "1a", 0, 0, 0], ["Sn", "1b", 0, 0, 0.5], ["Ge", "2i", 0.4758, 0.4425, 0.7654], ["Cl", "2i", 0.2104, 0.8209, 0.7863], ["Cl", "2i", 0.2247, 0.315, 0.9603], ["Cl", "2i", 0.2819, 0.8858, 0.2332], ["Cl", "2i", 0.2619, 0.3489, 0.5298]], "relaxed_in": "r²SCAN+rVV10", "starting_structure": "a calculated one from the Alexandria database"}, "ground_state": {"method": "r²SCAN+rVV10", "program": "dft", "energy_above_hull_meV_per_atom": 65, "magnetic_order": "none"}, "notes_on_the_results": {"notes": ["Without the coupling, neither edge is a threefold level that lies clear of the other bands, so no split-off energy is given."]}, "run_times": {"this_property": ["r²SCAN single point (12 atoms, 32 k-points): 11 s on 4 vCPUs (Intel Xeon).", "r²SCAN single point (12 atoms, 126 k-points): 10 s on 16 vCPUs (Intel Xeon).", "r²SCAN single point with band energies, 2 runs (12 atoms, 32 k-points): 7 s (bands at 59 k-points) and 10 s (bands at 132 k-points) on 16 vCPUs.", "r²SCAN+SOC single point with band energies (12 atoms, 32 k-points, with a search for the band edges over many further k-points): 8 s on 16 vCPUs (AMD EPYC).", "Together these used 10 vCPU-minutes."]}}